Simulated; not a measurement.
{"formula": "C9H11Br2NO5", "space_group": "P-1", "property": "band gap", "method": {"name": "HSE06, without phonons or spin–orbit coupling, but for the values that name the coupling", "program": "dft", "known_error": "In our tests on crystals of molecules or rare-gas atoms, HSE06's gap was 2 to 4.6 eV narrower than our G₀W₀'s and 3.8 narrower than one measured band gap, though 0.3 above one edge of absorption."}, "notes": ["HSE06's band edges were sought on its k-mesh, at points where the ground state's bands lie at or near their edges, and where its own levels pointed to a narrower gap. So a place that symmetry doesn't fix is usually taken from those bands, and is only rough.", "Coordinates of k are in the reciprocal axes of the conventional cell."], "values": {"band_gap_eV": 4.25, "gap_type": "indirect", "valence_top_at": "zone-boundary point k = (0.5, 0, 0.5)", "conduction_bottom_at": "zone-boundary point k = (0.5, 0.5, 0.5)", "least_direct_gap_eV": 4.34, "least_direct_gap_at": "near k = (0.43, 0.07, 0.41)", "band_gap_with_spin_orbit_eV": 4.24}, "structure": {"cell": {"a": 6.574, "b": 7.571, "c": 12.126, "alpha": 87.52, "beta": 81.21, "gamma": 69.87}, "sites": [["C", "2i", 0.0001, 0.2851, 0.1742], ["C", "2i", 0.1123, 0.4549, 0.682], ["C", "2i", 0.1503, 0.5164, 0.7957], ["C", "2i", 0.1973, 0.2412, 0.6825], ["C", "2i", 0.2011, 0.0747, 0.0292], ["C", "2i", 0.2907, 0.4956, 0.5981], ["C", "2i", 0.3974, 0.4903, 0.7744], ["C", "2i", 0.4483, 0.1905, 0.6729], ["C", "2i", 0.4788, 0.3865, 0.6626], ["H", "2i", 0.0564, 0.48, 0.3327], ["H", "2i", 0.1214, 0.426, 0.8646], ["H", "2i", 0.1306, 0.1782, 0.755], ["H", "2i", 0.1428, 0.962, 0.0622], ["H", "2i", 0.2225, 0.0759, 0.9386], ["H", "2i", 0.2673, 0.6448, 0.5891], ["H", "2i", 0.3075, 0.433, 0.5164], ["H", "2i", 0.3548, 0.0588, 0.0583], ["H", "2i", 0.3238, 0.9836, 0.2458], ["H", "2i", 0.3552, 0.6227, 0.3719], ["H", "2i", 0.4675, 0.8881, 0.4041], ["O", "2i", 0.0431, 0.2562, 0.065], ["O", "2i", 0.0748, 0.1688, 0.2431], ["O", "2i", 0.2746, 0.6629, 0.1556], ["O", "2i", 0.4253, 0.3654, 0.9561], ["O", "2i", 0.4815, 0.9142, 0.2329], ["N", "2i", 0.4738, 0.6131, 0.1329], ["Br", "2i", 0.1138, 0.1407, 0.5555], ["Br", "2i", 0.455, 0.7301, 0.7665]], "relaxed_in": "r²SCAN+rVV10", "starting_structure": "a measured one from the Crystallography Open Database"}, "ground_state": {"method": "r²SCAN+rVV10", "program": "dft", "energy_above_hull_meV_per_atom": 372, "band_gap_eV": 3.03, "magnetic_order": "none"}, "notes_on_the_results": {"notes": ["The gap with spin–orbit coupling is HSE06's, less the 0.01 eV that the coupling takes from the gap in r²SCAN on this structure."]}, "run_times": {"this_property": ["HSE06 single point with band energies (56 atoms, 12 k-points, bands at 7 k-points): 33 s on 16 vCPUs (AMD EPYC).", "r²SCAN single point, 2 runs (56 atoms): 7 s (18 k-points) and 17 s (80 k-points) on 16 vCPUs (AMD EPYC).", "r²SCAN single point with band energies, 3 runs (56 atoms, 18 k-points): from 12 s (bands at 30 k-points) to 27 s (bands at 111 k-points) on 16 vCPUs (AMD EPYC), summing to 58 s.", "r²SCAN+SOC single point with band energies (56 atoms, 18 k-points, with a search for the band edges over many further k-points): 24 s on 16 vCPUs (AMD EPYC).", "Together these used 37 vCPU-minutes.", "Of these, the runs added for a study of the band edges with spin–orbit coupling (methods run: r²SCAN, r²SCAN+SOC) used 28 vCPU-minutes.", "A calculation may also rest on runs that weren't added for it."]}}